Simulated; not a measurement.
{"formula": "Zn5Se4S", "space_group": "R3m", "property": "point defect", "of": {"defect": "N on Se's site", "site": ["Se", "3a", 0, 0, 0.1474]}, "method": {"name": "r²SCAN supercell at one k-point, searched from several starting structures in PBEsol, corrected for its size, and set against HSE06's band edges", "program": "VASP 6.6.1, with our DFT code for the band edges and the permittivity, and pydefect 0.10.1 for the correction", "known_error": "Twenty-four acceptors' levels were 0.26 eV from measured ones on average, and mostly too deep; formation energies were 0.5 eV off for Schottky and Frenkel pairs, nearly all in halides, and a like calculation of neutral oxygen vacancies was 0.8 eV off."}, "notes": ["Only the nearest neighbours are listed, so longer bonds may be left out.", "The remaining notes are on the crystal's structure and ground state.", "The gap in r²SCAN is typically 20 to 30% too narrow, by our tests."], "caution": "Some of these results are doubtful; see the notes after them.", "values": {"stable_charges": null, "transition_levels": null, "formation_energy_with_fermi_level_at_valence_band_top_eV": null, "formation_energy_with_fermi_level_in_mid_gap_eV": null}, "structure": {"cell": {"a": 3.967, "c": 48.6}, "sites": [["Zn", "3a", 0, 0, 0], ["Zn", "3a", 0, 0, 0.1978], ["Zn", "3a", 0, 0, 0.3956], ["Zn", "3a", 0, 0, 0.5988], ["Zn", "3a", 0, 0, 0.7968], ["Se", "3a", 0, 0, 0.1474], ["Se", "3a", 0, 0, 0.5484], ["Se", "3a", 0, 0, 0.7464], ["Se", "3a", 0, 0, 0.9495], ["S", "3a", 0, 0, 0.3476]], "relaxed_in": "r²SCAN", "starting_structure": "a calculated one from the Materials Project"}, "ground_state": {"method": "r²SCAN", "program": "our DFT code", "energy_above_hull_meV_per_atom": 8, "magnetic_order": "none"}, "notes_on_the_results": {"notes": ["Charges from +1 to −1 were calculated, in a supercell of 70 atoms whose images lie 10.5 Å apart. There, at one mean-value k-point, away from Γ, VASP relaxed eight defect structures with PBEsol, and then, with r²SCAN, the best at each charge that the defect held. A relaxation stops, often at its first step in the second functional, once it is predicted to gain under 4 meV more in the first or 8 meV in the second, and that gain is counted. One that runs out of steps may have up to 50 meV left. The size correction (after Kumagai and Oba) uses a static permittivity of 9.3 to 9.4 by axis. Of three sites it is on the one that is lowest at a charge of −1, by 0.02 and 0.05 eV in PBEsol. Its other charges were started only there, and on another site its levels may differ. Of the four sites that Se has, only three were calculated.", "The band edges are HSE06's, by our DFT code, 2.5 eV apart. Aligned by the mean electrostatic potential, HSE06's valence-band top lies 0.34 eV below r²SCAN's, and its conduction-band bottom 0.21 eV above r²SCAN's, whose gap is 1.90 eV with the supercell's settings. Unless it is said below, a deep level stays put while those edges move, so its depth changes by that edge's shift.", "The defect's levels aren't settled, since at a charge of +1 the whole cell rearranged. Started from the same rearrangement, the perfect supercell gains nothing that matters in PBEsol, so the rearrangement is the defect's own, and reaches too far for this cell.", "The study goes on without counting those runs of the defect, so none of the numbers below is settled. That leaves no calculated state at a charge of +1, though one there may be stable. It may lie far lower, so any formation energy below may be far too high, and any charge beyond those that were calculated is a guess. As the Fermi level rises through the gap, the defect's charge goes from 0 to −1. (0/−1) isn't settled: at a charge of 0, the search for a trapped hole found only one that has at most a quarter of its orbital on any one atom, and whose depth this method can't give. It isn't known whether the defect can turn positive.", "At a charge of −1, it has 4 Zn at 1.97 Å, where Se had 4 Zn at 2.44 Å.", "Formation energy, not settled: 1.55 eV with the Fermi level in mid-gap (2.67 eV or less at the valence-band top and 0.33 eV at the conduction-band bottom), under the conditions of growth that favour the defect most, with chemical potentials, counted from the elements at 0 K, of −1.03 eV for N and −1.70 eV for Se, in equilibrium with N₂ gas at 1000 K and 1 bar, elemental Zn and solid ZnS from the Materials Project. These energies put the crystal 8 meV per atom above its competing phases of other formulas, which is within the functional's error, so it is taken as level with them, which narrows the chemical potentials' range or fixes them.", "At a charge of +1 at least one starting structure didn't settle, or rearranged the whole cell, and is left out.", "These further numbers aren't settled. A state at a charge of 0 isn't counted, since a carrier might trap itself more deeply. A state at a charge of +1 isn't counted, since the whole cell rearranged. If they are counted, then by r²SCAN's own states, at +1, 0 and −1, (0/−1) lies 0.08 eV above the valence-band top, and the uncounted state at a charge of +1 misses being stable by 0.96 eV. A carrier in a wide orbital is counted from its band edge there, and moves with it from r²SCAN to HSE06. The energy of a hole in a wide orbital depends on the cell. At its one k-point, the perfect crystal's highest filled level lies 0.12 eV below the valence-band top. At a charge of 0 the search for a trapped hole found one that is bound by 0.01 eV, but only 25% of it lies on its leading atom. The distortion that traps the hole costs 0.65 eV, so that its light would peak at 1.80 eV."]}, "run_times": {"this_property": ["Our DFT code, r²SCAN single point (10 atoms, 49 k-points): 9 s on 4 vCPUs (AMD EPYC).", "Our DFT code, HSE06 single point (10 atoms, 49 k-points): 25 s on 16 vCPUs (AMD EPYC).", "Our DFT code, r²SCAN single point with band energies (10 atoms, 100 k-points, bands at 4 k-points): 13 s on 4 vCPUs (AMD EPYC).", "Our DFT code, r²SCAN DFPT Γ-point phonons, permittivity and Born charges with their ground state (10 atoms, 100 k-points, further k-points of its own for the field's response): 76 s on 16 vCPUs (AMD EPYC).", "pydefect, finite-size charge corrections, 11 runs: 2 to 4 s each on 4 vCPUs (AMD EPYC), summing to 26 s.", "Its runs, timed or not, include those on the perfect crystal, and any on an element, but not those behind its hull of competing phases."]}}